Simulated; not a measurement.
{"film": "amorphous InGaZnO₄ of low density (5.24 g/cm³)", "defect": "an oxygen vacancy", "method": "Plane-wave PAW DFT in VASP 6.6.1, with the potentials In_d, Ga_d_GW, Zn, O and H, at 450 eV, in a periodic amorphous cell of about 72 metal atoms, made self-consistent at the one k-point (¼, ¼, ¼). Each run begins with a rough one in PBEsol, which in a charged cell gives a BRMIX warning, as it starts from neutral atoms. Every run is a single point at a structure that r²SCAN relaxed in our DFT code, in a cell that a learned potential had quenched. A defect's structure is a minimum from a search about one site. It needn't be the lowest there, nor its charge the stable one. The cell has one defect for about 100 O, and a uniform background cancels any charge. Its O are matched to the perfect film's by the least movement, which also names any vacant site, and a distance from the defect is from the nearest of that site and its H. The O K edge is the absorption of X-rays by one O's 1s electron, in the dipole approximation, as the mean of three polarisations. The cell is made self-consistent, without spin, with a whole 1s electron or half of one taken from that O and from the cell, in the meta-GGA r²SCAN or LAK. With that density held, the empty levels are found at four special k-points. A line's energy is its level, plus the cost in total energy of the whole hole in the same functional, plus one constant for each method, which puts crystalline ZnO's highest peak at 537.6 eV, the median of seven published spectra, which span 1.1 eV. Lines are Gaussians, 1 eV wide at half height, and there are no vibrations or excitations of a second electron. Everything is for 528 to 548 eV. The edge is where the cross-section first reaches 0.25 Mb, the mean energy is weighted by it, and a peak is a maximum that stands out by 3% of the highest. An initial-state shift is the depth of r²SCAN's 1s level with no hole, less the mean in the perfect cell. For that, the levels of the half of the atoms that lie furthest from the defect are aligned with the perfect cell's. The O is the hydroxyl's, or at a vacancy the one within 4 Å whose level the vacancy changes most, up or down. It's compared with the O at the same site of the perfect film. A film's spectrum would be the mean over all its O. In, Ga and Zn count as bonded to O within 2.65, 2.35 and 2.5 Å, and to H within 2.45, 2.2 and 2.25, and H to O within 1.3.", "film's_making": "The film is modelled by 8 cubic, periodic and stoichiometric cells of 168 atoms, with no surface and no hydrogen of their own. A learned potential cooled each from a melt, at 10 K/ps from 1,900 to 700 K, in a swollen box that it then released, which left it less dense, with wider voids. r²SCAN relaxed the cells to zero pressure, though a cube keeps a shear stress of about 1 GPa, and aged them: it put a vacancy (neutral, and +2) or a proton at each O, or a hydride beside each metal atom, relaxed, undid that and relaxed again, and kept any form that was over 0.04 eV lower with no O–O or metal–metal bond. A wider search can still find lower ones. A sputtered or ALD film isn't made so, and its structure may differ.", "known_errors": "At three sites in r²SCAN with a whole hole, a 3×3×3 mesh in place of the four k-points changed the cross-section by 1% on average, and moved the edge and peaks by at most 0.1 eV, though a faint peak can come or go. No larger cell was tried, and no second code has repeated a spectrum.", "lab_check": "Six measured peaks of crystalline β-Ga₂O₃, In₂O₃ and Mg(OH)₂ were compared with our nearest ones. On the scale that we had fixed beforehand, from the highest peaks of ZnO and MgO, r²SCAN's with a whole hole were 1.0 eV off on average, or 30% of the peaks' spacing, which misses our bar of 15%. That matched different peaks of MgO, so after seeing the spectra we set the scale here on ZnO alone. On it the miss is 0.5 eV (15%) with a whole hole in either functional, which is no fresh test. Half a hole does as well on the oxides, but gives no separate first peak in the hydroxide. The heights weren't checked, and we found no measured spectrum of a film like these or of a defect.", "series": "O K edges: oxygen vacancies in amorphous InGaZnO₄ of low density (5.24 g/cm³)", "cell": {"name": "cell 3, site 144, from a later search", "atoms_with_no_defect": "In24 Ga24 Zn24 O96", "side_Å": 13.47, "film's_density_g/cm³": 5.24}, "charge": "0", "metals_about_the_vacant_site_in_the_perfect_film": "In2Zn2", "atoms_within_4_Å_of_the_defect_or_described_below,_by_their_numbers_in_this_cell,_xyz_in_Å": "the vacant site: 0.00 0.00 0.00; In 20: 0.27 -0.66 1.96; In 19: 2.02 -0.65 -0.18; Zn 59: 0.71 2.36 0.14; Zn 54: -1.74 1.01 -1.60; O 96: 0.19 1.70 2.07; O 119: -2.60 0.83 0.25; O 131: -0.81 2.51 -0.97; O 162: 2.42 1.46 -0.36; O 128: -2.54 -2.17 0.43; O 114: -1.34 -1.24 3.05; O 103: 2.82 -1.19 -1.99; O 147: 1.46 -2.39 2.34; Ga 41: -3.60 -0.67 0.68; O 164: 1.87 0.07 3.44; O 123: 3.70 -0.47 1.37; O 85: -2.57 0.19 -3.02", "about_this_form": ["The film doesn't go back once this defect is undone, so its changes include a lasting rearrangement."], "O": "atom 147", "is": "the most changed O within 4 Å", "neighbours_(and_how_many_O_each_metal_has)": "Ga at 1.87 Å (4 O), Ga at 1.91 Å (5 O), In at 2.14 Å (4 O)", "from_the_defect_Å": 3.65, "in_the_perfect_film": "Ga at 2.02 Å (5 O), Ga at 2.08 Å (4 O), In at 2.14 Å (4 O), In at 2.24 Å (5 O)", "moved_from_there_Å": 1.07, "initial-state_shift_in_r²SCAN_eV": -0.43, "of_which_the_change_from_the_perfect_film_eV": -1.55, "absorption_in_the_perfect_film": {"cross-section_in_Mb_at_every_0.5_eV_from_528_eV": {"r²SCAN, whole hole": "0.00 0.00 0.00 0.00 0.00 0.02 0.15 0.28 0.37 0.60 0.67 0.66 0.73 0.77 0.80 0.99 1.26 1.14 0.78 0.65 0.73 0.75 0.62 0.50 0.44 0.43 0.47 0.48 0.41 0.33 0.31 0.30 0.28 0.29 0.34 0.37 0.34 0.34 0.35 0.37 0.40", "r²SCAN, half a hole": "0.00 0.00 0.00 0.00 0.00 0.04 0.16 0.30 0.47 0.66 0.69 0.62 0.63 0.67 0.78 1.11 1.40 1.22 0.95 0.95 1.07 1.03 0.83 0.65 0.56 0.61 0.66 0.59 0.48 0.42 0.39 0.34 0.34 0.39 0.43 0.39 0.38 0.39 0.41 0.44 0.42", "LAK, whole hole": "0.00 0.00 0.00 0.00 0.00 0.05 0.19 0.26 0.39 0.62 0.67 0.68 0.68 0.70 0.79 1.05 1.27 1.06 0.72 0.62 0.67 0.66 0.57 0.48 0.42 0.44 0.49 0.47 0.39 0.32 0.31 0.30 0.28 0.30 0.35 0.36 0.32 0.32 0.33 0.37 0.39"}, "peaks_in_eV_(and_Mb)": {"r²SCAN, whole hole": "536.1 (1.28), 538.3 (0.77), 541.3 (0.48)", "r²SCAN, half a hole": "532.8 (0.70), 536.0 (1.40), 538.1 (1.09), 540.9 (0.66), 544.9 (0.43)", "LAK, whole hole": "536.0 (1.27), 538.2 (0.68), 541.1 (0.49), 545.3 (0.36)"}, "edge_eV": {"r²SCAN, whole hole": 531.31, "r²SCAN, half a hole": 531.3, "LAK, whole hole": 531.27}, "mean_energy_eV": {"r²SCAN, whole hole": 538.3, "r²SCAN, half a hole": 538.54, "LAK, whole hole": 538.25}}, "absorption_with_the_defect": {"cross-section_in_Mb_at_every_0.5_eV_from_528_eV": {"r²SCAN, whole hole": "0.00 0.00 0.00 0.00 0.01 0.05 0.13 0.19 0.23 0.30 0.37 0.47 0.58 0.72 0.89 0.94 0.90 1.05 1.23 1.15 0.89 0.69 0.64 0.67 0.62 0.50 0.43 0.43 0.43 0.40 0.36 0.37 0.38 0.37 0.36 0.37 0.37 0.36 0.38 0.38 0.35", "r²SCAN, half a hole": "0.00 0.00 0.00 0.01 0.05 0.12 0.18 0.22 0.25 0.29 0.34 0.40 0.48 0.60 0.75 0.77 0.79 1.01 1.35 1.43 1.19 0.96 0.96 1.00 0.85 0.67 0.61 0.59 0.55 0.50 0.48 0.46 0.43 0.42 0.44 0.45 0.44 0.45 0.45 0.42 0.39", "LAK, whole hole": "0.00 0.00 0.00 0.00 0.01 0.07 0.15 0.21 0.26 0.30 0.34 0.42 0.54 0.72 0.90 0.93 0.90 1.07 1.19 1.02 0.78 0.65 0.63 0.67 0.61 0.49 0.44 0.45 0.44 0.40 0.37 0.38 0.37 0.35 0.34 0.36 0.35 0.35 0.36 0.35 0.33"}, "peaks_in_eV_(and_Mb)": {"r²SCAN, whole hole": "535.3 (0.95), 537.1 (1.24)", "r²SCAN, half a hole": "537.3 (1.45), 539.4 (1.00)", "LAK, whole hole": "535.3 (0.94), 536.9 (1.19), 539.5 (0.67)"}, "edge_eV": {"r²SCAN, whole hole": 532.17, "r²SCAN, half a hole": 531.95, "LAK, whole hole": 531.92}, "mean_energy_eV": {"r²SCAN, whole hole": 538.79, "r²SCAN, half a hole": 539.15, "LAK, whole hole": 538.76}}, "change_from_the_perfect_film_eV": {"edge": {"r²SCAN, whole hole": 0.86, "r²SCAN, half a hole": 0.65, "LAK, whole hole": 0.64}, "mean energy": {"r²SCAN, whole hole": 0.49, "r²SCAN, half a hole": 0.61, "LAK, whole hole": 0.52}}, "run_times": ["r²SCAN ground state, with core levels and field gradients, in VASP, 2 runs (167 to 168 atoms): 705 to 925 s each on 16 vCPUs (AMD EPYC, Intel Xeon).", "r²SCAN single point with a core hole, and its absorption at that density, in VASP, 2 runs (167 to 168 atoms): 2,259 to 3,302 s each on 16 vCPUs (AMD EPYC, Intel Xeon).", "r²SCAN single point with half a core hole, and its absorption at that density, in VASP, 2 runs (167 to 168 atoms): 2,536 to 2,899 s each on 16 vCPUs (AMD EPYC).", "LAK single point with a core hole, and its absorption at that density, in VASP, 2 runs (167 to 168 atoms): 3,261 to 3,864 s each on 16 vCPUs (AMD EPYC).", "LAK ground state, with core levels and field gradients, in VASP, 2 runs (167 to 168 atoms): 775 to 799 s each on 16 vCPUs (AMD EPYC, Intel Xeon)."]}